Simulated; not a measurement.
{"formula": "Na2CaZrSi2O7F2", "space_group": "P2_1/c", "property": "point defect", "of": {"defect": "Al on Zr's site"}, "method": {"name": "r²SCAN supercell at one k-point, searched from several starting structures in PBEsol, corrected for its size, and set against HSE06's band edges", "program": "VASP 6.6.1, with our DFT code for the band edges and the permittivity, and pydefect 0.10.1 for the correction", "known_error": "Twenty-four acceptors' levels were 0.26 eV from measured ones on average, and mostly too deep, and localised holes were up to 0.8 eV too deep; formation energies were 0.5 eV off for Schottky and Frenkel pairs, nearly all in halides, and a like calculation of neutral oxygen vacancies was 0.8 eV off."}, "notes": ["Charges from +1 to −1 were calculated, in a supercell of 120 atoms whose images lie 12.4 Å apart. There, at one mean-value k-point, away from Γ, VASP relaxed nine defect structures with PBEsol, and then, with r²SCAN, the best at each charge that the defect held. A relaxation stops, often at its first step in the second functional, once it is predicted to gain under 4 meV more in the first or 8 meV in the second, and that gain is counted. One that runs out of steps may have up to 50 meV left. The size correction (after Kumagai and Oba) uses a static permittivity of 7.4 to 13.1 by axis.", "The remaining notes are on the crystal's structure and ground state.", "The gap in r²SCAN is typically 20 to 30% too narrow, by our tests."], "caution": "Some of these results are doubtful; see the notes after them.", "values": {"host_band_gap_eV": 6.73, "stable_charges": [0, -1], "further_charges_may_be_stable": true, "transition_levels": [{"charges": "0/-1", "above_valence_band_eV": 1.93, "below_conduction_band_eV": 4.81, "kind": "hole localised at the defect"}], "formation_energy_with_fermi_level_at_valence_band_top_eV": {"0": 1.8, "-1": 3.73}, "formation_energy_with_fermi_level_in_mid_gap_eV": 0.37, "growth_for_these_energies": {"favours_the_defect": "most", "chemical_potentials_from_elements_at_0_K_eV": {"Al": -6.9, "Zr": -9.23}, "in_equilibrium_with": ["O₂ gas at 1000 K and 1 bar", "solid CaF₂ from the Materials Project", "solid NaF from the Materials Project", "solid CaSiO₃ from the Materials Project", "solid Ca₃Al₂Si₃O₁₂ from the Materials Project", "solid NaAlSi₂O₆ from the Materials Project"]}, "unpaired_electrons": {"0": 1, "-1": 0}, "capture_of_a_carrier": {"charge_before": 0, "captures": "electron", "zero_phonon_line_eV": 4.81, "relaxation_energy_eV": 1.55, "mean_phonon_energy_meV": 74, "huang_rhys_factor": 20.9, "classical_barrier_to_nonradiative_capture_eV": 1.71, "emission_peak_if_radiative_eV": 3.26, "emission_width_at_300_K_eV": 0.84}}, "structure": {"cell": {"a": 7.276, "b": 10.495, "c": 10.018, "beta": 89.93}, "sites": [["Na", "4e", 0.1139, 0.0743, 0.1182], ["Na", "4e", 0.3721, 0.5648, 0.3781], ["Ca", "4e", 0.1278, 0.7017, 0.1076], ["Zr", "4e", 0.3735, 0.197, 0.3892], ["Si", "4e", 0.097, 0.1193, 0.6697], ["Si", "4e", 0.3457, 0.6203, 0.8345], ["O", "4e", 0.1253, 0.6507, 0.8382], ["O", "4e", 0.1343, 0.5194, 0.226], ["O", "4e", 0.1625, 0.143, 0.5156], ["O", "4e", 0.1666, 0.2363, 0.7648], ["O", "4e", 0.381, 0.0245, 0.2861], ["O", "4e", 0.4126, 0.6464, 0.9859], ["O", "4e", 0.4221, 0.7285, 0.7333], ["F", "4e", 0.1331, 0.611, 0.5168], ["F", "4e", 0.3742, 0.1267, 0.9879]], "relaxed_in": "r²SCAN", "starting_structure": "a measured one from the Crystallography Open Database"}, "ground_state": {"method": "r²SCAN", "program": "our DFT code", "energy_above_hull_meV_per_atom": 0, "magnetic_order": "none"}, "notes_on_the_results": {"notes": ["Aligned by the mean electrostatic potential, HSE06's valence-band top lies 0.81 eV below r²SCAN's, and its conduction-band bottom 0.40 eV above r²SCAN's, whose gap is 5.53 eV with the supercell's settings. Unless it is said below, a deep level stays put while those edges move, so its depth changes by that edge's shift.", "At the level (0/−1) the hole is localised on a single O (one with 1 Al, 1 Ca and 1 Si neighbours). Its energy is taken from the orbital that it empties, in the distorted cell with that orbital filled, since r²SCAN would spread it out, and moves with the valence-band top from r²SCAN to HSE06. It isn't known whether the defect can turn positive, since no starting structure put a second hole into the first one's distortion.", "At a charge of −1, it has 1 F at 1.89 Å and 5 O at 1.95 Å, where Zr had 5 O at 2.08 Å and 1 F at 2.10 Å. At a charge of 0 the defect has the localised hole. 76% of its orbital is on one O, with 13% on another O nearby. The first O's bond to Si, of 1.62 Å, lengthens by 0.07 Å, its bond to Al, of 1.94 Å, lengthens by 0.13 Å, and its bond to Ca, of 2.43 Å, lengthens by 0.34 Å. The O moves 0.19 Å relative to those neighbours.", "At a charge of 0 the defect can capture an electron from the conduction-band bottom, which frees 4.81 eV. The atoms then move, by 2.7 amu^½ Å in mass-weighted distance, and give 1.55 eV to phonons, so the emission peaks at 3.26 eV. Of that relaxation, 0.45 eV is the correction for the cell's size, mostly for the ions' polarisation beyond it. The motion and its forces are only those within the cell. By the forces that set off that motion, the phonons' mean energy is 74 meV, and so the Huang–Rhys factor is 21. That makes the band 0.80 eV wide at half its height in the cold, and 0.84 eV at 300 K. The two states' parabolas cross 1.7 eV up, which is the classical barrier to capture without light. Any error in HSE06's gap passes into these energies. Stiff modes rule the phonons' mean energy, so the Huang–Rhys factor is a lower bound. The electron is taken from its band's edge, though by this method it first traps itself in this crystal, by 1.04 eV, which would lower the zero-phonon line by as much. In our tests in GaN, this method's emission peaks were 0.15 to 0.9 eV too low.", "These further numbers aren't settled. A state at a charge of +1 isn't counted, since this method can't put a further, loosely held hole on the same footing as the trapped first one. If it is counted, then by r²SCAN's own states, at +1, 0 and −1, without the trapped one, (+1/0) lies 0.05 eV above the valence-band top. A carrier in a wide orbital is counted from its band edge there, and moves with it from r²SCAN to HSE06. The energy of so spread a hole depends on the cell. At its one k-point, the perfect crystal's highest filled level lies 0.01 eV below the valence-band top.", "By this method a hole also traps itself in the perfect crystal, by 1.36 eV, so no more than the rest of its depth binds it to the defect.", "F₂ and O₂ are taken as no richer than at 1000 K and 1 bar, and all else is at 0 K. With the Fermi level less than 3.00 eV below the conduction-band bottom its energy is below zero, so it would form until it had pushed the Fermi level back.", "Only the nearest neighbours are listed, so longer bonds may be left out. HSE06 often makes so wide a gap too narrow, by a few tenths of an eV or, in the widest, by over 2 eV, so levels may lie further from one edge or both than is given, and one just inside the true gap may be missed. The edges' error also passes into the formation energies of charged states, and of those with a shallow or localised carrier."]}, "run_times": {"this_property": ["Our DFT code, r²SCAN single point (60 atoms, 16 k-points): 8 s on 16 vCPUs (AMD EPYC).", "Our DFT code, HSE06 single point with band energies (60 atoms, 12 k-points, bands at 3 k-points): 5.2 min on 32 vCPUs (Intel Xeon).", "Our DFT code, r²SCAN single point with band energies (60 atoms, 36 k-points, bands at 4 k-points): 39 s on 16 vCPUs (Intel Xeon).", "Our DFT code, r²SCAN DFPT Γ-point phonons, permittivity and Born charges with their ground state (60 atoms, 16 k-points, further k-points of its own for the field's response): 7.2 min on 16 vCPUs (Intel Xeon).", "pydefect, finite-size charge corrections, 18 runs: 2 to 3 s each on 4 vCPUs, summing to 41 s.", "Its runs, timed or not, include those on the perfect crystal, and any on an element, but not those behind its hull of competing phases."]}}